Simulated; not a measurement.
{"formula": "SrGa4Al3", "space_group": "P4/mmm", "property": "plasma frequency and Fermi velocity", "method": {"name": "r²SCAN", "program": "The DFT code and BoltzTraP2 26.3.1", "known_error": "In our tests on 28 metals, its plasma frequencies missed the measured ones by 13% in the median and were mostly too high, most of all in the magnets Fe and FeSn, at 1.7 and 2.6 times the measured."}, "notes": ["BoltzTraP2 interpolated the bands from 784 irreducible k-points. The sums over the Fermi surface are at 300 K, without spin–orbit coupling. The plasma frequency is Drude's, unscreened. All electrons are taken to have one mean free path λ, which isn't calculated. Correlations that make electrons heavier are left out."], "values": {"plasma_frequency_eV": 6.08, "rms_fermi_velocity_1e5_m_per_s": 11.2, "resistivity_times_mean_free_path_1e-16_ohm_m2": 16.2, "lowest_plasma_frequency_eV": 2.87, "highest_plasma_frequency_eV": 7.17, "resistivity_times_mean_free_path_along_best_axis_1e-16_ohm_m2": 12.1, "resistivity_times_mean_free_path_along_worst_axis_1e-16_ohm_m2": 48.8}, "structure": {"cell": {"a": 4.678, "c": 7.622}, "sites": [["Sr", "1a", 0, 0, 0], ["Ga", "4i", 0, 0.5, 0.3281], ["Al", "1b", 0, 0, 0.5], ["Al", "2h", 0.5, 0.5, 0.1703]], "relaxed_in": "r²SCAN", "starting_structure": "a calculated one from the Alexandria database"}, "ground_state": {"method": "r²SCAN", "program": "dft", "energy_above_hull_meV_per_atom": 87, "magnetic_order": "none"}, "notes_on_the_results": {"notes": ["The plasma frequency is 7.17 eV in the ab plane and 2.87 along c, with a root mean square of 6.08. On their own k-mesh, these sums have 0.23 states per eV and atom at the Fermi level.", "The resistivity times λ is 12.1 × 10⁻¹⁶ Ω m² in the ab plane and 48.8 along c, with a harmonic mean of 16.2."]}, "run_times": {"this_property": ["r²SCAN single point with band energies, 2 runs (8 atoms, 294 k-points): 13 s (bands at 56 k-points) and 19 s (bands at 126 k-points) on 4 vCPUs (Intel Xeon).", "r²SCAN single point with band energies, 5 runs (8 atoms, 294 k-points): from 7 s to 31 s (both of those: bands at 320 k-points) on 16 vCPUs, summing to 66 s.", "BoltzTraP2, band interpolation and Boltzmann transport, 4 runs (8 atoms): from 10 s (5 bands, 126 irreducible k-points) to 16 s (6 bands, 784 irreducible k-points) on 4 vCPUs (Intel Xeon), summing to 53 s.", "Together these used 23 vCPU-minutes."]}}